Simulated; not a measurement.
{"formula": "KAgPu2S4", "space_group": "Cmcm", "property": "magnetic ground state among collinear orders", "method": {"name": "r²SCAN", "program": "dft", "known_error": "On compounds of Ce, Yb and the actinides in our tests, it told rightly whether a magnet has a net moment or is an antiferromagnet in 29 of 41, and gave moments to 30 of 43 that have no magnetic order."}, "notes": ["The moments are spins alone, and a site's is that within a sphere whose radius is about 0.4 of its atom's shortest bond.", "A label such as S1 counts that element's sites, in the structure's order.", "The values with spin–orbit coupling rest on a further run, with no atom moved and the spins started along c. All the others leave it out. A small change in an actinide's spin doesn't show that the coupling matters little.", "A partly filled 5f shell has several states in r²SCAN, and a calculation can end in one that is up to 0.1 eV per atom above the lowest, with another gap and another ranking of the magnetic orders.", "The moments on plutonium are the spins alone, without the orbital moment, which opposes the spin and is usually as large or larger. The real moments on plutonium, and their order, may be quite different, or they may vanish. With five 5f electrons plutonium's real moment is about 1 μB at most, and with six it is zero, so a larger spin here doesn't mean a larger real moment.", "r²SCAN puts the filled 5f levels of plutonium too high and the empty ones too low, so the real gap may be much wider than r²SCAN's."], "caution": "Some of these results are doubtful; see the notes after them.", "structure": {"cell": {"a": 4.12, "b": 13.814, "c": 14.191}, "sites": [["K", "4c", 0, 0.1165, 0.25], ["Ag", "4c", 0, 0.8408, 0.25], ["Pu", "8f", 0, 0.3698, 0.0627], ["S", "4a", 0, 0, 0], ["S", "4c", 0, 0.4451, 0.25], ["S", "8f", 0, 0.2612, 0.604]], "relaxed_in": "r²SCAN", "starting_structure": "a calculated one from the Alexandria database"}, "values": {"magnetic_order": "antiferromagnetic", "kind_of_order_is_decided_in_this_method": false, "net_moment_μB_per_formula_unit": 0.0, "site_moments_μB": {"Pu": [4.74, -4.74], "S1": [0.07, -0.07], "S2": [0.05, -0.05], "S3": [0.03, -0.03]}, "with_spin_orbit": {"sizes_of_spin_moments_μB": {"Pu": 4.57}}, "without_it_on_the_same_k_points": {"sizes_of_spin_moments_μB": {"Pu": 4.74}}, "list_of_orders": [{"order": "the ground state's order (spins opposed in none of the Pu–Pu pairs at 4.01 Å, all at 4.29 Å, none at 5.31 Å and none at 5.75 Å)", "energy_meV_per_magnetic_atom": -0.8}, {"order": "parallel spins", "energy_meV_per_magnetic_atom": 0}, {"order": "spins opposed in none of the Pu–Pu pairs at 4.01 Å, all at 4.29 Å, all at 5.31 Å and none at 5.75 Å", "energy_meV_per_magnetic_atom": 2.3}, {"order": "spins opposed in all of the Pu–Pu pairs at 4.01 Å, all at 4.29 Å, none at 5.31 Å and all at 5.75 Å", "energy_meV_per_magnetic_atom": 2.9}]}, "ground_state": {"method": "r²SCAN", "program": "dft", "energy_above_hull_meV_per_atom": 6}, "notes_on_the_results": {"notes": ["By their coarse meshes of k-points, the list's energies can be several meV off.", "The magnetic order is undecided, since the lowest states are too close to rank with confidence. One of them has a net moment of 10.0 μB per formula unit, and the values are for another. Spins are parallel out to 4.12 Å, and opposed in all of the Pu–Pu pairs at 4.29 Å and in none at 5.31 Å. The spins form (010) layers 3.3 to 3.6 Å apart, two up and two down. The pairs that S bridges at over 140° are Pu–S–Pu at 5.75 Å (180°), all parallel.", "This is the lowest state found from 14 collinear starts. The list's distances and energies, per Pu, are from rougher runs with fewer k-points, on the structure relaxed from parallel spins. With the full k-points, and relaxed only where that promised a gain, this state lies 0.8 meV per Pu below parallel spins. Relaxing this order promised next to no gain, so its structure is the one to which the parallel start relaxed. The gap depends on the order: in r²SCAN and on the same k-points, another state, with a net moment of 10.0 μB per formula unit, has a gap that is 0.40 eV narrower. The list leaves out further states, from +3.7 up.", "The ground state's band edges weren't searched for again with spin–orbit coupling, so its gap with that may be too wide."]}}